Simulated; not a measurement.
{"formula": "Ba2CrPaS6", "space_group": "P2_1/c", "property": "refractive index and optical absorption", "method": {"name": "r²SCAN by independent particles, moved to HSE06's gap, without excitons, local fields, phonons or spin–orbit coupling", "program": "dft", "known_error": "We have no test on magnets, and in our tests on 54 other crystals with direct gaps over 1.2 eV, it missed the refractive index measured below the gap by 3% on average."}, "notes": ["In a magnet one shift for all transitions is crude, and those within an ion's own shell, which colour many such crystals, are missing. If p, d or f levels of Pa form a band edge, spin–orbit coupling mixes them, which can brighten a weak or forbidden transition, though not one that parity forbids. r²SCAN misplaces the f levels of Pa, so the transitions from or to them are unreliable.", "Spin–orbit coupling, which is left out, narrows the band gap by an estimated 0.09 eV, and may move the onsets by as much.", "HSE06 can open a false gap in a magnetic chalcogenide, pnictide or intermetallic compound of V, Cr, Fe, Co or Ni that is really a metal, or make a real gap far too wide: in one of our tests three times the measured one.", "The onsets share the error of HSE06's gap. In our tests on 44 magnetic insulators of 3d metals, HSE06 missed the measured gap, mostly an edge of absorption, by 0.7 eV on average, and was usually too wide.", "The remaining notes are on the crystal's structure and ground state.", "Few compounds of Pa have been made, so a missing competing phase is likelier than usual.", "r²SCAN can choose the wrong magnetic order, or give one to a crystal that really has none."], "caution": "The crystal's structure or ground state is in some doubt; see the notes after the results.", "structure": {"cell": {"a": 7.053, "b": 7.015, "c": 12.171, "beta": 125.25}, "sites": [["Ba", "4e", 0.2435, 0.0269, 0.7485], ["Cr", "2a", 0, 0, 0], ["Pa", "2d", 0.5, 0, 0.5], ["S", "4e", 0.1871, 0.2332, 0.4732], ["S", "4e", 0.2389, 0.714, 0.4731], ["S", "4e", 0.292, 0.0017, 0.2401]], "relaxed_in": "r²SCAN", "starting_structure": "a calculated one from the Alexandria database"}, "values": {"refractive_index_at_long_wavelengths": 2.7, "electronic_permittivity": 7.31, "refractive_index_at_589_nm": 3.13, "refractive_index_at_589_nm_by_polarisation": {"at 23° from c": 3.12, "along b": 3.12, "at 12° from a": 3.16}, "birefringence_at_long_wavelengths": 0.015, "birefringence_at_589_nm": 0.035, "abbe_number": null, "onset_of_direct_absorption_at_1_per_μm_eV": 2.3, "onset_above_band_gap_eV": 0.09, "onset_of_direct_absorption_at_10_per_μm_eV": 2.46, "direct_absorption_at_589_nm_per_μm": 0, "efficiency_of_an_ideal_solar_cell_0.5_μm_thick_by_direct_absorption_percent": 16.0}, "ground_state": {"method": "r²SCAN", "program": "dft", "energy_above_hull_meV_per_atom": 0, "magnetic_order": "antiferromagnetic"}, "notes_on_the_results": {"notes": ["Every transition is moved up by 0.60 eV, which makes the least direct gap 2.25 eV, as in HSE06. The band gap in HSE06 is 2.21 eV, and without phonons nothing is absorbed between the two.", "The transition across r²SCAN's least direct gap, at Γ, is forbidden or nearly so: its Kane energy 2|p|²/m is under 0.01 eV. The first transition at that point whose mean Kane energy is 1 eV or more lies 0.71 eV higher.", "The polarisations' onsets lie close together: their spread, from where one reaches 1 per μm to where all do, is 0.01 eV.", "Up to 9 eV, the mean ε₂, smoothed by 0.1 eV, has peaks of 9.6 at 3.2 eV, 8.2 at 4.8 eV and 7.3 at 5.7 eV.", "The mean index rises by 0.4272 from 656 to 486 nm, for an Abbe number of 5.0, which doesn't count, since the crystal absorbs at or near those wavelengths.", "Sunlight (AM1.5G) offers 10.5 mA/cm² above the band gap of 2.21 eV, of which a film 500 nm thick on a mirror, with no reflection at its front, absorbs 9.1. With only the radiative loss of a perfect absorber with that gap, a film's efficiency would be 16.0%.", "The remaining notes are on the crystal's structure and ground state.", "Without a U, the gap in r²SCAN of a compound with moments on an open d shell can be several times too narrow."]}, "run_times": {"this_property": ["HSE06 single point with band energies (20 atoms, 18 k-points, bands at 6 k-points, spin-polarised): 13 min on 16 vCPUs (AMD EPYC).", "r²SCAN single point with independent-particle optics, 2 runs (20 atoms, 90 k-points, spin-polarised): 62 s (1 k-point for the optics, 89 empty bands) and 39 min (144 empty bands, k·p interpolation between the k-points) on 16 vCPUs (AMD EPYC).", "Together these used 14 vCPU-hours."]}}